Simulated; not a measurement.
{"film": "amorphous In–Si oxide (In:Si = 14:1)", "defect": "one added H", "series": "Added H atoms in amorphous In–Si oxide (In:Si = 14:1), from site to site", "method": "Plane-wave PAW DFT in our DFT code, at the one k-point (¼, ¼, ¼) and at the film's own fixed lattice. r²SCAN found the structures, with the middle of a smooth cutoff at 330 eV in the searches and then at 540 eV. HSE06, DD-PBE0 and HISS are single points at those structures, at 510 eV. DD-PBE0 has 1/ε∞ = 0.252 of exact exchange, by the film's calculated ε∞, and HISS is a double range-separated hybrid. An even number of electrons was relaxed without spin, and then tested for a lower magnetic state in r²SCAN, but in the hybrids only at saddles with a narrow gap. \"HSE06, relaxed\" is no single point, but has each structure converged again in HSE06. At each charge DFT relaxed starting structures about the site, and for a full shell that stayed there a learned potential proposed more. The lowest form at the site was taken, which needn't be the lowest in the cell. Where hops were searched, it then settled, step by step, into any lower minimum that it reaches with its electrons kept, either over less than 0.2 eV or, if that minimum is no hop away, by a way no higher than its lowest hop. Values are for the settled form unless they say otherwise. H was searched throughout one sphere, of radius 3.5 Å about an O, so its forms lie at different places. At +1 it's a hydroxyl. At −1 it was searched as H⁻ on metal, and separately as a hydroxyl beside two electrons that metals trap within 4.2 Å of the H, and a level takes the lower of those in each method unless it says otherwise. That second search mostly began by drawing two metals together as the O between them made way, or by making room for a lone pair on any Sn, Sb or Ge. It had no learned potential, hops or settling, so how fast its form arises is unknown, and charge 0 wasn't started from it. A hop moves an O or H by over 1.5 Å to another site, or changes what an H is bonded to. It keeps any trapped electrons at every minimum and saddle on its way, and in r²SCAN has a barrier back of at least 0.15 eV. Its barrier is r²SCAN's highest saddle over the start, with no zero-point energy or correction for images. Where it has several, those within 0.1 eV of that one were tested too, and some lower ones, as where its prefactor is large. Its rate adds the waiting time over any of them that lengthens the wait by a quarter or more in some method. An untested one may still be the slowest. A rate is along that one way, and counts no time in any minimum but the start. A hop's end may fall further. A single hop may be undone, so these aren't the activation energies of diffusion. Climbing-image nudged elastic bands (NEBs) ran towards the likeliest neighbouring minima. A saddle was sought at each hump, and any that converged was relaxed down both sides, until saddles, or NEBs with no hump, joined the two ends, or a few rounds had run. The lowest hops found are given, with each sort of end in turn. Rates are from harmonic transition-state theory with quantum modes and no thermal expansion, times Skodje and Truhlar's tunnelling factor for a parabolic barrier. A prefactor is one saddle's rate divided by exp(−barrier/kT), so it includes the zero-point energy, which the barrier leaves out. Every method's rate has r²SCAN's prefactor, in which any other mode within 15 cm⁻¹ of zero counts as 15. The modes are the whole cell's, at the lower cutoff. Structures and charges are r²SCAN's. A metal counts as bonded to O and to H within 2.65 and 2.45 Å for In and 2.15 and 1.95 Å for Si. A bond to O is broken or made if it passes that by 0.15 Å on both sides. Coordinates are in Å from the O, the vacant site, the H or the middle of two H.", "film's_making": "The film is modelled by 6 cubic and periodic cells of 152 atoms, with no surface and no hydrogen of their own. They're fully oxidised (In at +3, Si at +4), so no cation dopes them, and they have no carriers. A learned potential cooled each from a melt, at 30 K/ps from 1,900 to 700 K, at no pressure. Its cations began mixed at random, and cells so small can't show whether they would separate. 1 more of this film's cells was dropped for beginning to crystallise. r²SCAN relaxed the cells to zero pressure, though a cube keeps a shear stress, mostly of 1 to 2 GPa, and aged them: it put a vacancy (neutral, and +2) or a proton at each O, or a hydride beside each metal atom, relaxed, undid that and relaxed again, and kept forms that were over 0.04 eV lower with no O–O or metal–metal bond. A wider search can still find lower ones. A sputtered or ALD film isn't made so, and its structure may differ.", "known_errors": "A random sample of defects was repeated, across some tens of amorphous oxides of In or Sn with various other cations. At the same structures, 55 r²SCAN barriers differed in VASP by 0.04 eV (root mean square; 5% of their mean). Against the RPA at the same structures, 227 barriers differed by 14% of their mean in r²SCAN, 8% in HSE06, 7% in DD-PBE0 and 18% in HISS (root mean squares). On average r²SCAN's were 7% lower, and HISS's 7% higher. The following tests are of the same methods in amorphous In–Ga–Zn oxides, and not in this film. At 34 sites r²SCAN's search was repeated with twice the effort and another seed. Of their 50 lowest barriers, 37 stayed within 0.05 eV. The rest moved by a median of 24%, and three several-fold, mostly as the defect began in another form. At the full cutoff and with opposite finite differences, 12 hops' r²SCAN prefactors moved by 0.08 of a decade (root mean square; 20%), but the harmonic approximation itself wasn't tested. Converged again in cells eight times as large, in r²SCAN at the lower cutoff, 61 barriers moved by 0.10 eV (root mean square; 12% of their mean), and most where the defect rearranges the film widely. Nine more had saddles whose filled level lay over r²SCAN's conduction edge or within 0.3 eV of it, and at least four of those ionised. Even with their electrons kept at the defect, the nine fell by 25% on average (17% in HSE06 at those structures), and two by over 75%. ", "lab_check": "Nothing that this method gives for defects in this film has been checked against measurements. Against six measured amorphous oxides with Sn or Mg, HSE06's gaps were on average 31% too narrow, and HISS's and DD-PBE0's 12 and 15% off (root mean squares). What follows is of the same method in oxides of In, Ga and Zn alone. We found no measurement of single hops in a film, or of H⁻'s, so only H⁺'s long-range diffusion was tested. For H⁺ in crystalline In₂O₃, HSE06's diffusivity at 450 °C was 6 times the measured one, within our bar of 30 times, but its activation energy was 44% (0.21 eV) too high, which misses our bar of 25%. In amorphous InGaZnO₄, HSE06's diffusivity (a geometric mean of eight cells) was off from four measured ones by a factor of 12 (from the logarithms' root mean square), within the bar of 30, being about 12 times too low at 100 °C and 19 times too high at 400. Its activation energy was 54% (0.44 eV) over the slope through those four, which misses the bar of 25%, and the other methods' were 46 to 68% over. The search was widened after the first comparison, in which HSE06 had a factor of 14 and 61%. The four are from one study, by way of a later paper's figure, of films rich in H whose ratio we took to be 1:1:1, and don't lie on one line: deuterium's slope up to 200 °C is 0.89 eV, and H's from 300 °C is 1.29. In crystalline ZnO, where we set no bar as measured slopes disagree, HSE06's diffusivity at 300 °C was about 85 times two measured ones, which traps may lower. Models of films' anneals and transistors' drift that were built on like calculations have missed their tests against measurements.", "cell": {"atoms": "In56 Si4 O92", "side_Å": 12.58, "film's_density_g/cm³": 6.66}, "site": "cell 6, site 119, an O that was chosen at random, apart from its cell's others", "charges": [{"charge": "+1", "start": {"hydrogen_is": "a hydroxyl", "hydrogen": [{"nearest_O_Å": 1.02, "next_O_Å": 1.48, "between_those_O_Å": 2.46, "nearest_O's_metals": "In at 2.17 Å (6 O), In at 2.28 Å (6 O), In at 2.33 Å (7 O)", "Bader_charge_e": 0.62}]}, "search": "52 relaxations at neighbouring places, 82 NEBs and 101 saddles", "hops": [{"hop": "the proton moves to another O", "saddles_on_the_way": 1, "H_moves_Å": [0.35], "film's_change": {"furthest_move": "O by 2.13 Å", "move_over_0.5_Å": "3 O and 1 Si", "bonds_broken": "4 In–O", "bonds_made": "4 In–O"}, "saddle": {"its_unstable_mode_moves_most": "O", "hydrogen": [{"nearest_O_Å": 1.048, "next_O_Å": 1.47, "between_those_O_Å": 2.5, "nearest_O's_metals": "In at 2.20 Å (6 O), In at 2.40 Å (6 O), In at 2.49 Å (7 O), In at 2.50 Å (6 O)", "Bader_charge_e": 0.61}], "moving_O's_metals": "Si at 1.58 Å (4 O), In at 2.09 Å (5 O)", "atoms_within_3.5_Å_of_the_moving_O_xyz": "O 0.00 0.00 0.00; Si -0.31 -1.54 -0.15; In 1.20 1.53 -0.78; O -1.94 -1.63 0.12; O -0.41 2.57 0.05; O 0.65 -2.40 0.83; O -0.06 -2.10 -1.67; O 2.26 -0.32 -1.47; In 0.18 -0.53 -3.07; In -2.78 -0.38 -1.41; O 2.84 -0.43 1.38; In 1.34 -0.56 2.85; O 0.48 1.52 2.80; In -2.39 -0.84 2.06; O -1.63 0.62 -2.81; In 2.82 -1.84 -0.19; O -3.11 1.45 -0.57", "imaginary_wavenumber_cm⁻¹": 70}, "end": {"hydrogen_is": "a hydroxyl", "hydrogen": [{"nearest_O_Å": 1.027, "next_O_Å": 1.49, "between_those_O_Å": 2.51, "nearest_O's_metals": "In at 2.20 Å (6 O), In at 2.38 Å (6 O), In at 2.43 Å (6 O)", "Bader_charge_e": 0.61}]}, "end_over_the_start_eV": {"r²SCAN": 0.78, "HSE06": 0.84, "DD-PBE0": 0.84, "HISS": 0.9, "HSE06, relaxed": 0.83}, "barrier's_range_across_methods": {"eV": 0.13, "percent_of_their_mean": 12}, "zero-point_change_eV": -0.07, "rates": {"100 °C": {"prefactor_THz": 2000.0, "log10_of_the_rate_per_second": {"r²SCAN": 0.9, "HSE06": 0.1, "DD-PBE0": 0.1, "HISS": -0.9, "HSE06, relaxed": 0.7}, "range_in_decades": 1.8}, "250 °C": {"prefactor_THz": 1500.0, "log10_of_the_rate_per_second": {"r²SCAN": 4.9, "HSE06": 4.3, "DD-PBE0": 4.3, "HISS": 3.6, "HSE06, relaxed": 4.8}, "H's_rate_over_D's": 1.1}, "400 °C": {"prefactor_THz": 1300.0, "log10_of_the_rate_per_second": {"r²SCAN": 7.1, "HSE06": 6.7, "DD-PBE0": 6.7, "HISS": 6.2, "HSE06, relaxed": 7.0}, "range_in_decades": 1.0, "H's_rate_over_D's": 1.1}}, "notes": ["Its prefactor is unusually large, as the modes are much softer at the saddle. The harmonic rate may be too high."]}], "notes": ["The search ended while the defect was still finding lower forms, so few of this one's hops were tried."]}, {"charge": "−1", "start": {"hydrogen_is": "H on metal", "hydrogen": [{"nearest_O_Å": 2.353, "its_metals": "In at 1.76 Å (5 O)", "Bader_charge_e": -0.38}]}, "search": "22 relaxations at neighbouring places, 11 NEBs and 15 saddles", "ionising": "It can give electrons to the conduction band, as it becomes a hydroxyl. In r²SCAN the lowest such way found has its top 0.58 eV over the start. That is only an upper bound, and has no rate, since the band lies well over its true edge at this k-point. That way is lower than any hop that was found at this charge, so in r²SCAN it would probably ionise first.", "hops": [{"hop": "H moves among the metals", "saddles_on_the_way": 1, "H_moves_Å": [1.61], "film's_change": {"furthest_move": "O by 1.05 Å", "move_over_0.5_Å": "1 O", "bonds_broken": "2 In–O", "bonds_made": "2 In–O"}, "saddle": {"its_unstable_mode_moves_most": "H", "hydrogen": [{"nearest_O_Å": 2.429, "its_metals": "In at 1.95 Å (5 O), In at 2.42 Å (6 O)", "Bader_charge_e": -0.46}], "atoms_within_3.5_Å_of_the_moving_H_xyz": "H 0.00 0.00 0.00; In -1.53 -0.09 1.20; In 1.73 1.67 -0.19; O -2.29 -0.11 -0.79; O 2.50 -0.24 0.50; O -0.49 -2.05 1.50; O 0.55 2.09 1.46; In -0.08 -1.67 -2.17; O -0.27 0.16 -2.94; O -0.13 2.70 -1.40; In 1.82 -1.70 1.95; In -1.77 1.47 -2.27; O -2.32 2.02 1.14; In -0.82 3.36 0.50", "imaginary_wavenumber_cm⁻¹": 148}, "end": {"hydrogen_is": "H on metal", "hydrogen": [{"nearest_O_Å": 2.452, "its_metals": "In at 1.90 Å (5 O), In at 2.08 Å (6 O)", "Bader_charge_e": -0.46}]}, "end_over_the_start_eV": {"r²SCAN": 0.47, "HSE06": 0.53, "DD-PBE0": 0.53, "HISS": 0.62, "HSE06, relaxed": 0.55}, "barrier_eV": {"HSE06": 0.68, "DD-PBE0": 0.69, "HISS": 0.76, "HSE06, relaxed": 0.68}, "barrier's_range_across_methods": {"eV": 0.13, "percent_of_their_mean": 19}, "zero-point_change_eV": -0.05, "rates": {"100 °C": {"prefactor_THz": 53.0, "log10_of_the_rate_per_second": {"r²SCAN": 5.2, "HSE06": 4.5, "DD-PBE0": 4.4, "HISS": 3.4, "HSE06, relaxed": 4.5}, "range_in_decades": 1.8, "H's_rate_over_D's": 1.4}, "250 °C": {"prefactor_THz": 40.0, "log10_of_the_rate_per_second": {"r²SCAN": 7.5, "HSE06": 7.0, "DD-PBE0": 7.0, "HISS": 6.3, "HSE06, relaxed": 7.0}, "range_in_decades": 1.3, "H's_rate_over_D's": 1.3}, "400 °C": {"prefactor_THz": 35.0, "log10_of_the_rate_per_second": {"r²SCAN": 8.8, "HSE06": 8.4, "DD-PBE0": 8.4, "HISS": 7.8, "HSE06, relaxed": 8.4}, "range_in_decades": 1.0}}}, {"hop": "H moves among the metals", "saddles_on_the_way": 1, "H_moves_Å": [4.2], "film's_change": {"furthest_move": "O by 0.85 Å", "move_over_0.5_Å": "1 O", "bonds_made": "1 In–O"}, "saddle": {"its_unstable_mode_moves_most": "H", "hydrogen": [{"nearest_O_Å": 2.327, "its_metals": "In at 1.74 Å (5 O)", "Bader_charge_e": -0.34}], "atoms_within_3.5_Å_of_the_moving_H_xyz": "H 0.00 0.00 0.00; In 0.87 0.67 1.36; O -1.45 -0.89 -1.58; O -1.48 1.96 0.04; O 2.61 0.37 -0.15; O 1.50 -1.29 2.05; In -1.15 -2.64 -0.67; In -2.82 0.55 -0.78; O -0.78 0.60 2.84; O 1.06 -2.75 -0.68; O 0.34 1.68 -2.70; O -2.91 -1.23 0.75; In 2.18 1.78 -1.62; In 2.79 -1.69 0.13; In -0.63 -0.20 -3.31", "imaginary_wavenumber_cm⁻¹": 97}, "end": {"hydrogen_is": "H on metal", "hydrogen": [{"nearest_O_Å": 2.227, "its_metals": "In at 1.89 Å (5 O), In at 1.93 Å (5 O), In at 2.30 Å (5 O)", "Bader_charge_e": -0.44}]}, "end_over_the_start_eV": {"r²SCAN": 0.4, "HSE06": 0.39, "DD-PBE0": 0.4, "HISS": 0.45, "HSE06, relaxed": 0.38}, "barrier_eV": {"HSE06": 0.77, "DD-PBE0": 0.77, "HISS": 0.85, "HSE06, relaxed": 0.77}, "barrier's_range_across_methods": {"eV": 0.12, "percent_of_their_mean": 16}, "zero-point_change_eV": -0.03, "rates": {"100 °C": {"prefactor_THz": 28.0, "log10_of_the_rate_per_second": {"r²SCAN": 3.7, "HSE06": 3.1, "DD-PBE0": 3.1, "HISS": 2.0, "HSE06, relaxed": 3.1}, "range_in_decades": 1.7, "H's_rate_over_D's": 1.1}, "250 °C": {"prefactor_THz": 26.0, "log10_of_the_rate_per_second": {"r²SCAN": 6.5, "HSE06": 6.0, "DD-PBE0": 6.0, "HISS": 5.3, "HSE06, relaxed": 6.0}, "H's_rate_over_D's": 1.1}, "400 °C": {"prefactor_THz": 26.0, "log10_of_the_rate_per_second": {"r²SCAN": 8.0, "HSE06": 7.7, "DD-PBE0": 7.6, "HISS": 7.1, "HSE06, relaxed": 7.7}, "range_in_decades": 0.9, "H's_rate_over_D's": 1.1}}}]}], "note_on_the_runs": "A run of rough relaxations has up to four, with the time of all and the steps of the longest.", "run_times": ["rough r²SCAN relaxations of a search, in our DFT code, 21 runs (153 atoms): 90 to 1,405 s each on 4 vCPUs (AMD EPYC, Intel Xeon).", "rough r²SCAN bands, with their saddles and descents, in our DFT code, 93 runs (153 atoms): 331 to 6,885 s each on 4 vCPUs (AMD EPYC, Intel Xeon).", "r²SCAN saddle search and single point, in our DFT code, 4 runs (153 atoms): 158 to 614 s each on 8 vCPUs (AMD EPYC, Intel Xeon).", "single points in HSE06, DD-PBE0, HISS, with the search for lower states, in our DFT code, 6 runs (153 atoms): 36 to 50 s each on one H100.", "HSE06 saddle search and single point, in our DFT code, 3 runs (153 atoms): 29 to 47 s each on one H100.", "r²SCAN relaxation and single point, in our DFT code, 3 runs (153 atoms): 130 to 729 s each on 8 vCPUs (AMD EPYC, Intel Xeon).", "HSE06 relaxation and single point, in our DFT code, 3 runs (153 atoms): 21 to 32 s each on one H100.", "the whole cell's rough r²SCAN force constants, by finite differences, in our DFT code, 8 runs (153 atoms): 138 to 167 s each on one H100.", "single points in r²SCAN, HSE06, DD-PBE0, HISS, with the search for lower states, in our DFT code, 5 runs (153 atoms): 45 to 55 s each on one H100."]}